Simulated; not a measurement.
{"formula": "Rb3Ag2NpBr9", "space_group": "P-3m1", "property": "effective masses", "method": {"name": "r²SCAN+rVV10 without spin–orbit coupling or phonons, as the bare bands' conductivity masses, averaged over each edge's carriers at 300 K", "program": "The DFT code and BoltzTraP2 26.3.1", "known_error": "We have no test on magnets or on bands as narrow as its electrons', whose masses depend strongly on the functional, and whose real carriers often hop as small polarons."}, "notes": ["A carrier's mass is the harmonic mean over directions.", "The distance to the next band is the least at one k-point, among the states within 0.1 eV of the edge.", "The masses are averaged over magnetic domains.", "The moments are held in their order, which a real crystal may have lost at 300 K. Another order, even of nearly the same energy, can halve or double a heavy mass.", "In reality an actinide's 5f bands are much changed by spin–orbit coupling and by correlation, which are left out, so the figures for any edge that is made of them are only a rough guide.", "The remaining notes are on the crystal's structure and ground state.", "A partly filled 5f shell has several states in r²SCAN, and a calculation can end in one that is up to 0.1 eV per atom above the lowest, with another gap and another ranking of the magnetic orders.", "The ground state's moments on neptunium are the spins alone, without the orbital moments that spin–orbit coupling brings. The real moments on neptunium, and their order, may be quite different, or they may vanish.", "r²SCAN puts the filled 5f levels of neptunium too high and the empty ones too low, so the real gap may be much wider than r²SCAN's, as it was by 1.5 to 2 eV in our tests of three dioxides.", "r²SCAN+rVV10 can choose the wrong magnetic order, or give one to a crystal that really has none."], "caution": "Some of these results are doubtful; see the notes after them.", "values": {"electron_mass_mₑ": 6.7, "electron_masses_by_direction_mₑ": {"in the ab plane": 4.8, "along c": 37}, "electron_density_of_states_mass_mₑ": 7.8, "effective_density_of_conduction_states_at_300_K_per_cm3": 5.5e+20, "distance_to_the_next_conduction_band_of_its_spin_eV": 0.0, "hole_mass_mₑ": 2.2, "hole_masses_by_direction_mₑ": {"in the ab plane": 1.8, "along c": 3.9}, "hole_density_of_states_mass_mₑ": 2.9, "effective_density_of_valence_states_at_300_K_per_cm3": 1.3e+20, "distance_to_the_next_valence_band_of_its_spin_eV": 0.0}, "structure": {"cell": {"a": 7.816, "c": 9.722}, "sites": [["Rb", "1a", 0, 0, 0], ["Rb", "2d", "1/3", "2/3", 0.2744], ["Ag", "2d", "1/3", "2/3", 0.8473], ["Np", "1b", 0, 0, 0.5], ["Br", "3e", 0.5, 0, 0], ["Br", "6i", 0.1662, 0.8338, 0.6646]], "relaxed_in": "r²SCAN+rVV10", "starting_structure": "a calculated one from the Alexandria database"}, "ground_state": {"method": "r²SCAN+rVV10", "program": "dft", "energy_above_hull_meV_per_atom": 47, "magnetic_order": "antiferromagnetic"}, "notes_on_the_results": {"notes": ["The gap of these bands, 0.57 eV, is well under HSE06's, 1.34, so their edges may be other states than the real ones, or have other shapes.", "The magnetic cell is twice as large as the crystal's primitive cell. That folds the bands, so the next band can be the same one, brought from another wavevector.", "The remaining notes are on the crystal's structure and ground state.", "The ground state's band edges weren't searched for again with spin–orbit coupling, so its gap with that may be too wide."]}, "run_times": {"this_property": ["r²SCAN+rVV10 single point with band energies, 8 runs (30 atoms, 72 k-points, spin-polarised): from 3.1 min (bands at 20 k-points) to 12 min (bands at 256 k-points) on 16 vCPUs (Intel Xeon), summing to 59 min.", "BoltzTraP2, band interpolation and Boltzmann transport (30 atoms, 16 bands, 474 irreducible k-points): 12 s on 4 vCPUs (Intel Xeon).", "Together these used 16 vCPU-hours."]}}